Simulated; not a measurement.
{"formula": "LaYPt2Ge4", "space_group": "Immm", "property": "relaxed structure and formation energy", "method": {"name": "r²SCAN", "program": "dft", "known_error": "On alloys and other crystals with few anions or none in our tests, it missed measured formation enthalpies by 0.05 eV per atom and volumes by 1.5% on average. Its competing phases and elements may have used any of our builds. Put on one zero, their energies agreed within 0.13 meV per atom in nine of ten, but about one magnetic run in fifty ended in another state."}, "notes": ["A learned potential took the relaxation's first steps, and DFT finished it. No distortion of lower symmetry was looked for, except any that an order of spins or orbitals brings, so the crystal may be unstable against one.", "The values with spin–orbit coupling rest on a further run, with no atom moved. All the others leave it out.", "The hull is built from a list of measured and predicted phases of these elements, in the same method. Most of those were relaxed by a learned potential and then loosely by DFT, which in a few left the potential's cell as it was.", "In our tests the cohesive energies of 22 transition metals missed by 0.4 eV per atom on average, and a compound carries its elements' errors in proportion.", "The states at the Fermi level are averaged over about 0.1 eV.", "A label such as Ge1 counts that element's sites, in the structure's order.", "The formation energy is relative to double hcp La, hcp Y (ferromagnetic in r²SCAN, unlike the real metal; the moments lower that metal by about 40 meV per Y atom), fcc Pt and diamond Ge.", "Our list of phases has no other structure of this formula, so none was compared."], "values": {"formation_energy_eV_per_atom": -0.998, "energy_above_hull_meV_per_atom": 0, "cohesive_energy_eV_per_atom": 5.36, "band_gap_eV": 0.0, "states_at_fermi_level_per_eV_per_atom": 0.31, "unenhanced_sommerfeld_coefficient_mJ_per_K2_per_mol_of_atoms": 0.72, "density_g_per_cm3": 9.42, "volume_Å3_per_atom": 20.02, "magnetic_order": "none", "formation_energy_with_spin_orbit_eV_per_atom": -0.992, "band_gap_with_spin_orbit_eV": 0.0, "states_at_fermi_level_with_spin_orbit_per_eV_per_atom": 0.3, "dimensions_of_bonding": 3, "is_polar": false, "nearest_neighbours_Å": {"Ge–Ge": 2.45, "Pt–Ge": 2.5, "Y–Ge": 3.03, "La–Ge": 3.31}, "neighbours": {"La": "10 Ge (4 at 3.31, 4 at 3.38 and 2 at 3.46 Å) and 4 Pt at 3.35 Å", "Y": "8 Ge (4 at 3.03, 2 at 3.04 and 2 at 3.06 Å) and 6 Pt at 3.24 Å", "Pt": "5 Ge at 2.50 to 2.60 Å, 3 Y at 3.24 Å and 2 La at 3.35 Å", "Ge1": "1 Ge at 2.45 Å, 2 Pt at 2.52 Å and 4 La at 3.38 Å [4 more Ge at 3.32 Å]", "Ge2": "1 Ge at 2.51 Å, 2 Pt at 2.55 Å, 2 Y at 3.04 Å and 4 La at 3.31 Å", "Ge3": "3 Pt (2 at 2.50 and 1 at 2.60 Å), 1 Ge at 2.62 Å, 3 Y (2 at 3.03 and 1 at 3.06 Å) and 1 La at 3.46 Å [4 more Ge at 3.26 to 3.32 Å]"}, "shortest_distances_of_other_pairs_Å": {"Pt–Pt": 3.93, "La–Y": 3.97}, "lowest_mixture_of_other_formulas": [{"formula": "LaPtGe2", "space_group": "Cmcm", "share_of_atoms": 0.5, "formation_energy_eV_per_atom": -1.011, "structure_is_by_analogy": true}, {"formula": "YPtGe2", "space_group": "Immm", "share_of_atoms": 0.5, "formation_energy_eV_per_atom": -0.937, "structure_is_from": "the Materials Project"}], "energy_above_that_mixture_meV_per_atom": -25}, "structure": {"cell": {"a": 4.42, "b": 8.747, "c": 16.565}, "sites": [["La", "4g", 0, 0.2432, 0], ["Y", "4i", 0, 0, 0.202], ["Pt", "8l", 0, 0.2465, 0.348], ["Ge", "4i", 0, 0, 0.4262], ["Ge", "4j", 0.5, 0, 0.0757], ["Ge", "8l", 0, 0.3502, 0.2008]], "relaxed_in": "r²SCAN", "before_relaxation": {"source": "a guess, made by putting other elements into another crystal's structure, and relaxing or resizing it with learned potentials", "space_group": "Immm", "cell": {"a": 4.422, "b": 8.735, "c": 16.594}, "sites": [["La", "4g", 0, 0.2451, 0], ["Y", "4i", 0, 0, 0.2007], ["Pt", "8l", 0, 0.2464, 0.3467], ["Ge", "4i", 0, 0, 0.426], ["Ge", "4j", 0.5, 0, 0.0758], ["Ge", "8l", 0, 0.3518, 0.2002]]}}, "notes_on_the_results": {"notes": ["The relaxed crystal is itself among the listed phases, one built by analogy with a form of LaTmIr₂Ge₄.", "No lower state came from starting with parallel spins."]}, "run_times": {"relaxation_and_ground_state": ["The learned potential PET-MAD, first guess at the structure, which DFT may not use (16 atoms): 13 s on 4 vCPUs (AMD EPYC).", "r²SCAN single point, 2 runs (16 atoms): 11 s (120 k-points, light settings) and 25 s (45 k-points, spin-polarised) on 4 vCPUs (AMD EPYC).", "r²SCAN single point, 3 runs (16 atoms): from 10 s (120 k-points, spin-polarised, light settings) to 13 s (288 k-points) on 16 vCPUs (AMD EPYC), summing to 35 s.", "r²SCAN relaxation, 2 runs (16 atoms, 5 steps): 21 s (135 k-points) and 29 s (288 k-points) on 16 vCPUs (AMD EPYC).", "r²SCAN single point with band energies (16 atoms, 135 k-points, bands at 123 k-points): 19 s on 16 vCPUs (AMD EPYC).", "r²SCAN single point with density of states (16 atoms, 80 k-points, 640-point k-mesh for the density of states): 16 s on 16 vCPUs (AMD EPYC).", "r²SCAN+SOC single point with density of states (16 atoms, 80 k-points, 640-point k-mesh for the density of states): 59 s on 16 vCPUs (AMD EPYC).", "Together these used 51 vCPU-minutes."]}}